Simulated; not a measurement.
{"formula": "NaScP2O7", "space_group": "P2_1/c", "property": "electric field gradients and quadrupole couplings", "method": {"name": "r²SCAN", "program": "dft", "known_error": "In our tests on 74 crystals, 83 quadrupole couplings of various elements lay typically 10% from the measured ones, and within 25% four times in five, though small ones can be far off."}, "notes": ["The gradients are for atoms at rest. Vzz is the tensor's principal value of largest size. A coupling is the size of eQVzz/h, for the isotope's tabulated quadrupole moment Q (Stone, IAEA, INDC(NDS)-0833, 2021). A site's number counts its element's sites in the structure's order.", "The remaining notes are on the crystal's structure and ground state.", "The gap in r²SCAN is typically 20 to 30% too narrow, by our tests."], "values": {"sites": {"Na": {"Vzz_1e21_V_per_m2": -0.32, "asymmetry": 0.34, "Vzz_axis": "at 29° to its shortest bond (to O)", "isotope": "23Na", "quadrupole_coupling_size_MHz": 0.799, "highest_NQR_line_MHz": 0.407}, "Sc": {"Vzz_1e21_V_per_m2": -1.02, "asymmetry": 0.38, "isotope": "45Sc", "quadrupole_coupling_size_MHz": 5.45, "highest_NQR_line_MHz": 1.15}, "P1": {"Vzz_1e21_V_per_m2": 4.7, "asymmetry": 0.15}, "P2": {"Vzz_1e21_V_per_m2": 4.86, "asymmetry": 0.19}, "O1": {"Vzz_1e21_V_per_m2": 8.55, "asymmetry": 0.13, "isotope": "17O", "quadrupole_coupling_size_MHz": 5.29, "highest_NQR_line_MHz": 1.58}, "O2": {"Vzz_1e21_V_per_m2": 8.77, "asymmetry": 0.18, "isotope": "17O", "quadrupole_coupling_size_MHz": 5.43, "highest_NQR_line_MHz": 1.62}, "O3": {"Vzz_1e21_V_per_m2": 8.93, "asymmetry": 0.08, "isotope": "17O", "quadrupole_coupling_size_MHz": 5.53, "highest_NQR_line_MHz": 1.66}, "O4": {"Vzz_1e21_V_per_m2": 9.0, "asymmetry": 0.11, "isotope": "17O", "quadrupole_coupling_size_MHz": 5.57, "highest_NQR_line_MHz": 1.67}, "O5": {"Vzz_1e21_V_per_m2": 8.75, "asymmetry": 0.28, "isotope": "17O", "quadrupole_coupling_size_MHz": 5.41, "highest_NQR_line_MHz": 1.6}, "O6": {"Vzz_1e21_V_per_m2": 12.8, "asymmetry": 0.51, "isotope": "17O", "quadrupole_coupling_size_MHz": 7.9, "highest_NQR_line_MHz": 2.27}, "O7": {"Vzz_1e21_V_per_m2": 9.09, "asymmetry": 0.08, "isotope": "17O", "quadrupole_coupling_size_MHz": 5.62, "highest_NQR_line_MHz": 1.69}}}, "structure": {"cell": {"a": 8.863, "b": 5.292, "c": 13.38, "beta": 115.68}, "sites": [["Na", "4e", 0.0472, 0.23, 0.1912], ["Sc", "4e", 0.239, 0.2382, 0.9723], ["P", "4e", 0.1804, 0.7225, 0.1166], ["P", "4e", 0.3318, 0.7454, 0.3525], ["O", "4e", 0.0244, 0.7239, 0.6342], ["O", "4e", 0.1879, 0.0546, 0.5885], ["O", "4e", 0.2008, 0.5996, 0.5355], ["O", "4e", 0.2258, 0.5399, 0.865], ["O", "4e", 0.2459, 0.0079, 0.8456], ["O", "4e", 0.3354, 0.7178, 0.7341], ["O", "4e", 0.4885, 0.2448, 0.5633]], "relaxed_in": "r²SCAN", "starting_structure": "a measured one from the Crystallography Open Database"}, "ground_state": {"method": "r²SCAN", "program": "dft", "energy_above_hull_meV_per_atom": 0, "magnetic_order": "none"}, "run_times": {"this_property": ["r²SCAN single point with electric field gradients (44 atoms, 72 k-points): 21 s on 16 vCPUs (AMD EPYC)."]}}